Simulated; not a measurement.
{"formula": "K3Li2PtF9", "space_group": "P-3m1", "property": "electric field gradients and quadrupole couplings", "method": {"name": "r²SCAN", "program": "dft", "known_error": "In our tests on 74 crystals, 83 quadrupole couplings of various elements lay typically 10% from the measured ones, and within 25% four times in five, though small ones can be far off."}, "notes": ["The gradients are for atoms at rest. Vzz is the tensor's principal value of largest size. A coupling is the size of eQVzz/h, for the isotope's tabulated quadrupole moment Q (Stone, IAEA, INDC(NDS)-0833, 2021). A site's number counts its element's sites in the structure's order.", "Spin–orbit coupling is left out, which can move the gradients at and beside Pt. In our tests it moved some heavy elements' by next to nothing, and Bi's in Bi₂Se₃ by over half.", "The remaining notes are on the crystal's structure and ground state.", "In our tests on compounds of Rh, Ir, Pd, Pt or Au with oxygen or a halogen, the gap in r²SCAN was typically 30 to 50% narrower than HSE06's, which may itself be too wide.", "With spin–orbit coupling a gap in r²SCAN is usually too narrow, so it needn't be nearer the real one than the gap without."], "values": {"sites": {"K1": {"Vzz_1e21_V_per_m2": 2.51, "asymmetry": 0.0, "isotope": "39K", "quadrupole_coupling_size_MHz": 3.67, "highest_NQR_line_MHz": 1.83}, "K2": {"Vzz_1e21_V_per_m2": -0.66, "asymmetry": 0.0, "isotope": "39K", "quadrupole_coupling_size_MHz": 0.956, "highest_NQR_line_MHz": 0.478}, "Li": {"Vzz_1e21_V_per_m2": 0.197, "asymmetry": 0.0, "Vzz_axis": "along c", "isotope": "7Li", "quadrupole_coupling_size_MHz": 0.191, "highest_NQR_line_MHz": 0.095}, "Pt": {"Vzz_1e21_V_per_m2": null}, "F1": {"Vzz_1e21_V_per_m2": 1.29, "asymmetry": 0.06}, "F2": {"Vzz_1e21_V_per_m2": 21.4, "asymmetry": 0.0}}}, "structure": {"cell": {"a": 5.712, "c": 7.211}, "sites": [["K", "1a", 0, 0, 0], ["K", "2d", "1/3", "2/3", 0.2963], ["Li", "2d", "1/3", "2/3", 0.8898], ["Pt", "1b", 0, 0, 0.5], ["F", "3e", 0.5, 0, 0], ["F", "6i", 0.1608, 0.8392, 0.6549]], "relaxed_in": "r²SCAN", "starting_structure": "a calculated one from the Alexandria database"}, "ground_state": {"method": "r²SCAN", "program": "dft", "energy_above_hull_meV_per_atom": 22, "magnetic_order": "none"}, "notes_on_the_results": {"notes": ["In 10²¹ V/m², Vzz comes out as −0.27 (asymmetry 0.00) at Pt. That isn't given as a value, since it's what is left of large parts that cancel, on which our codes have disagreed."]}, "run_times": {"this_property": ["r²SCAN single point with electric field gradients (15 atoms, 240 k-points): 14 s on 4 vCPUs (Intel Xeon)."]}}